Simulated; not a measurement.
{"reaction": "Pt(MeCp)Me3 + H2O → PtMe3(OH) + MeCpH", "what": "Exchange of MeCp in trimethyl(methylcyclopentadienyl)platinum with H2O, in the gas", "ligands": {"MeCp": "methylcyclopentadienyl", "Me": "methyl", "OH": "hydroxo"}, "about": "Each species is calculated as one uncharged molecule in vacuum, in its lowest form found, whatever its form in a real solid, liquid or vapour. Molecules are chosen to fill series, and some have never been made.", "series": ["Exchange of MeCp in Pt(MeCp)Me3 with a co-reactant, in the gas"], "method": {"program": "The DFT code, in Gaussian basis sets, with all electrons and scalar relativity (X2C).", "structures": "Shapes, conformers and spins were searched with the learned potential OrbMol-v2. The lowest few of each spin were then relaxed in PBE0-D3(BJ), which also gave the harmonic vibrations. That used x2c-TZVPPall on C and H, and the energies' basis on other atoms.", "energies": "Single points on those structures, each with a search for lower electronic states, in x2c-TZVPPall (quadruple zeta from K on) with added diffuse functions, and with no counterpoise correction. Open shells are unrestricted, and so is a singlet where that lowers it. Each species has the spin that is lowest in ωB97M-V, which is the main method. ωB97M(2) is a double hybrid. Its second-order term can fail badly for a partly filled d shell, above all in the first row.", "CCSD(T)": "On restricted Hartree–Fock orbitals, in x2c-TZVPPall, plus MP2's change on going to x2c-QZVPPall with added diffuse functions. Hf to Hg instead have cc-pwCVTZ-PP and cc-pwCVQZ-PP, with core potentials. The valence is correlated, with any shells just under it, and the rest is frozen. It isn't extrapolated to a complete basis.", "thermal_terms": "An ideal gas at 1 bar, of rigid rotors with PBE0-D3(BJ)'s unscaled harmonic vibrations. The entropy of modes under about 100 cm⁻¹ is damped by Grimme's formula. Only one conformer counts, so entropies and free energies of floppy molecules are rough. All the methods share these terms, and the spin–orbit shift.", "charges_and_bond_orders": "Intrinsic charges and spin populations come from the DFT code's own form of intrinsic atomic orbitals, and bond orders are Wiberg–Mayer indices in similar orbitals.", "spin_orbit_coupling": "Its shift is that of self-consistent two-component PBE0, in a triple-zeta basis with spin–orbit core potentials on heavy atoms. A light degenerate radical has its first-order lowering instead, and a free F, Cl or Br atom has its hydride's shift plus that lowering (an atom's from the DFT code's built-in PBE atom)."}, "check_against_measurements": "This reaction counts as unchecked, as the check had too few cases like it. On 30 measured exchange enthalpies (nearly all the mean, per ligand, of replacing all of a centre's halides, methyls or hydrides with HF or water), ωB97M-V is off by a mean of 5 kJ/mol (11%), and passes the marks that were set beforehand.", "check_of_the_search": "Of 139 random reactions that were searched again, with 2.5 times the effort and other random starts, 0 of 263 species and 2 of 32 saddles came out over 4 kJ/mol lower. The largest fall in a barrier was 41 kJ/mol (13%). The reaction enthalpies moved by a mean of 0.1 kJ/mol (0.04%). That leaves out 1 whose repeat hadn't ended.", "doubts": ["Some of these results are doubtful; see the notes after them."], "products_less_reactants": {"enthalpy_at_298_K_kJ_per_mol": {"ωB97M-V": 165.0, "PBE0-D3(BJ)": 159.2, "r²SCAN-D4": 142.0, "ωB97M(2)": 181.9, "CCSD(T)": 166.8}, "agreement": "The 5 values agree on its sign. They span 40 kJ/mol, or 24% of ωB97M-V's.", "its_parts_kJ_per_mol": {"ωB97M-V electronic energy": 168.3, "spin–orbit shift": -1.1, "PBE0-D3(BJ) zero-point energy": 1.1, "heating to 298 K": -3.3}, "PBE0-D3(BJ)_entropy_at_298_K_J_per_mol_K": 39, "ωB97M-V_Gibbs_energy_at_1_bar_kJ_per_mol": {"298 K": 153, "500 K": 146, "700 K": 138}, "D3(BJ)_dispersion's_part_of_PBE0's_value_kJ_per_mol": 17.5}, "barrier": {"path": "One step, in the reactant's spin, in which one molecule of the co-reactant binds to the centre, and passes a hydrogen to the leaving ligand's donor atom. No other mechanism was searched, and one may be faster. Any complex of the two reactants isn't calculated here. Where a Lewis acid meets a base such as NH3 or H2O, the barrier from their complex can be higher by 100 kJ/mol or more.", "search": "It's the lowest found in 16 tries with the learned potential OrbMol-v2, refined in PBE0-D3(BJ). Only the potential's own saddle, which lies close by, was followed downhill to both sides.", "check_against_measurements": "This kind of step is unchecked, as the check had no such case. A check on 9 measured activation energies (of β-hydride elimination from alkyls of B, Al and Ga, and of the decay of SiH4, Si2H6 and GeH4) missed its marks, as only 5 gave a saddle in PBE0. With ωB97M-V added for such saddles, 9 of the same cases give one, and ωB97M-V is off by a mean of 10 kJ/mol (6.3%), and most on Si2H6, whose saddle lies under its products. Its changes between like molecules are 83% off, and too few are clear for a verdict.", "notes": ["In enthalpy the saddle lies below the separate products, so parting those takes more than this barrier."], "from_the_separate_reactants_to_the_saddle_without_tunnelling": {"enthalpy_at_298_K_kJ_per_mol": {"ωB97M-V": 98.8, "PBE0-D3(BJ)": 85.8, "r²SCAN-D4": 63.4, "ωB97M(2)": 103.8, "CCSD(T)": 101.1}, "agreement": "The 5 values agree on its sign. They span 40 kJ/mol, or 41% of ωB97M-V's.", "its_parts_kJ_per_mol": {"ωB97M-V electronic energy": 107.0, "spin–orbit shift": -1.7, "PBE0-D3(BJ) zero-point energy": -0.9, "heating to 298 K": -5.5}, "PBE0-D3(BJ)_entropy_at_298_K_J_per_mol_K": -161, "ωB97M-V_Gibbs_energy_at_1_bar_kJ_per_mol": {"298 K": 147, "500 K": 180, "700 K": 213}, "D3(BJ)_dispersion's_part_of_PBE0's_value_kJ_per_mol": -11.6}, "saddle_in_PBE0-D3(BJ)": {"imaginary_wavenumber_cm⁻¹": 568, "breaking": [{"bond": "O–H", "length_Å": 1.437, "order": 0.26}, {"bond": "Pt–C", "length_Å": 3.175, "order": 0.0}], "forming": [{"bond": "C–H", "length_Å": 1.229, "order": 0.57}, {"bond": "Pt–O", "length_Å": 2.092, "order": 0.31}], "moving_hydrogen's_intrinsic_charge_e": 0.28, "centre's_intrinsic_charge_e": 1.05, "atoms_Å": "Pt 0.000 0.000 0.000; C -2.801 0.264 1.470; C -2.153 1.465 0.945; C -1.769 2.638 1.767; C -1.938 1.287 -0.410; C -2.512 0.008 -0.803; C -3.067 -0.569 0.303; H -3.519 0.345 2.282; H -1.218 3.375 1.182; H -1.146 2.329 2.610; H -2.655 3.125 2.183; H -1.573 2.044 -1.088; H -2.515 -0.391 -1.807; H -3.551 -1.535 0.334; C 1.564 1.084 0.650; H 1.275 2.131 0.551; H 2.462 0.892 0.067; H 1.711 0.820 1.695; C 0.484 0.590 -1.897; H 0.503 1.680 -1.980; H -0.248 0.211 -2.616; H 1.466 0.220 -2.194; C 1.312 -1.531 -0.193; H 0.780 -2.336 -0.709; H 2.187 -1.256 -0.779; H 1.635 -1.872 0.791; O -0.409 -0.613 1.958; H -1.808 -0.285 1.941; H -0.227 -1.548 2.068"}}, "rates": {"method": "Transition-state theory for this one path, with no tunnelling or recrossing, for a free precursor molecule in 100 Pa of the co-reactant. It's capped where the step or its reverse would outrun the collisions of hard spheres 5 Å across. Where the two bind by over about 90 kJ/mol, most of the precursor can be held as their complex, and reacts more slowly than this. It's the forward rate alone, in the high-pressure limit, so a small molecule at a reactor's pressure can be far slower, and a surface far faster. The rates aren't checked against measurements, and an error of 10 kJ/mol changes one 8-fold at 300 °C. The methods share their entropies, whose error can be tenfold too, and isn't in the spread.", "200 °C": {"log10_of_the_rate_per_s": {"ωB97M-V": -9.5, "PBE0-D3(BJ)": -8.9, "r²SCAN-D4": -7.0, "ωB97M(2)": -11.4, "CCSD(T)": -9.7}, "spread_across_methods_in_powers_of_ten": 4.4, "in_ωB97M-V": {"set_by": "the products' parting", "ΔH_kJ_per_mol": 163, "log10_of_the_prefactor_of_exp(−ΔH/RT)_per_s": 8.6}}, "300 °C": {"log10_of_the_rate_per_s": {"ωB97M-V": -7.4, "PBE0-D3(BJ)": -6.3, "r²SCAN-D4": -4.3, "ωB97M(2)": -7.9, "CCSD(T)": -7.7}, "spread_across_methods_in_powers_of_ten": 3.6, "in_ωB97M-V": {"set_by": "the saddle", "ΔH_kJ_per_mol": 99, "log10_of_the_prefactor_of_exp(−ΔH/RT)_per_s": 1.6}}, "400 °C": {"log10_of_the_rate_per_s": {"ωB97M-V": -6.1, "PBE0-D3(BJ)": -5.0, "r²SCAN-D4": -3.3, "ωB97M(2)": -6.4, "CCSD(T)": -6.2}, "spread_across_methods_in_powers_of_ten": 3.1, "in_ωB97M-V": {"set_by": "the saddle", "ΔH_kJ_per_mol": 99, "log10_of_the_prefactor_of_exp(−ΔH/RT)_per_s": 1.6}}}, "species": [{"species": "Pt(MeCp)Me3", "name": "trimethyl(methylcyclopentadienyl)platinum", "formula": "C9H16Pt", "spin": "singlet", "spins_tried": ["singlet", "triplet", "quintet"], "starts_relaxed": {"by the learned potential": 36, "by DFT, until clearly higher": 7}, "in_PBE0-D3(BJ)": {"bonds_to_the_centre": [{"ligand": "MeCp", "count": 1, "binds": "by 5 of its 5 possible donor atoms", "distances_Å": {"Pt–C": [2.305, 2.306, 2.306, 2.31, 2.331]}, "sum_of_those_bonds'_orders": 0.84, "ligand's_intrinsic_charge_e": -0.41}, {"ligand": "Me", "count": 3, "distances_Å": {"Pt–C": 2.051}, "bond_order": 0.72, "relaxed_force_constant_N_per_m": 253, "ligand's_intrinsic_charge_e": -0.2}], "angles_degrees": {"C–Pt–C": [85, 86], "C–Pt–MeCp": [128, 129]}, "centre's_charge_e": {"intrinsic": 1.02, "Bader": 0.53}, "dipole_moment_D": 1.99, "highest_filled_level_eV": -6.24, "orbital_gap_eV": 6.01, "zero_point_energy_kJ_per_mol": 584.1, "entropy_at_298_K_J_per_mol_K": 484, "strongest_harmonic_infrared_bands_[cm⁻¹,km/mol]": [[815, 83], [1473, 24], [3040, 141], [3129, 55], [3145, 80]], "atoms_Å": "Pt 0.000 0.000 0.000; C -1.848 0.809 1.115; C -1.958 1.242 -0.238; C -1.990 2.653 -0.708; C -2.054 0.085 -1.054; C -2.035 -1.066 -0.203; C -1.914 -0.617 1.128; H -1.780 1.452 1.977; H -1.656 2.732 -1.743; H -1.352 3.290 -0.095; H -3.008 3.049 -0.654; H -2.158 0.082 -2.127; H -2.102 -2.093 -0.524; H -1.858 -1.244 2.004; C 1.379 -0.517 1.428; H 1.136 0.001 2.357; H 2.390 -0.243 1.129; H 1.342 -1.595 1.596; C 1.289 1.523 -0.463; H 1.301 2.246 0.355; H 0.936 2.013 -1.373; H 2.304 1.166 -0.630; C 1.155 -1.132 -1.264; H 1.014 -0.791 -2.291; H 2.212 -1.060 -1.012; H 0.849 -2.177 -1.187"}}, {"species": "H2O", "name": "water", "formula": "H2O", "smiles": "O", "spin": "singlet"}, {"species": "PtMe3(OH)", "name": "hydroxotrimethylplatinum", "formula": "C3H10OPt", "spin": "singlet", "spins_tried": ["singlet", "triplet", "quintet"], "starts_relaxed": {"by the learned potential": 38, "by DFT, until clearly higher": 4}, "in_PBE0-D3(BJ)": {"bonds_to_the_centre": [{"ligand": "Me", "count": 1, "distances_Å": {"Pt–C": 1.996}, "bond_order": 0.92, "relaxed_force_constant_N_per_m": 287, "ligand's_intrinsic_charge_e": -0.04}, {"ligand": "Me", "count": 2, "distances_Å": {"Pt–C": 2.032}, "bond_order": 0.71, "relaxed_force_constant_N_per_m": 246, "ligand's_intrinsic_charge_e": -0.19}, {"ligand": "OH", "count": 1, "distances_Å": {"Pt–O": 1.959}, "bond_order": 0.5, "relaxed_force_constant_N_per_m": 292, "ligand's_intrinsic_charge_e": -0.57}], "angles_degrees": {"C–Pt–C": [77, 93], "C–Pt–O": [94, 140, 141]}, "centre's_charge_e": {"intrinsic": 0.98, "Bader": 0.69}, "dipole_moment_D": 2.14, "highest_filled_level_eV": -6.82, "orbital_gap_eV": 4.98, "zero_point_energy_kJ_per_mol": 325.1, "entropy_at_298_K_J_per_mol_K": 398, "strongest_harmonic_infrared_bands_[cm⁻¹,km/mol]": [[436, 65], [574, 154], [765, 95], [1263, 38], [3025, 50]], "atoms_Å": "Pt 0.000 0.000 0.000; C 0.373 0.241 1.946; H -0.456 -0.206 2.497; H 1.305 -0.279 2.168; H 0.460 1.300 2.179; C 1.315 1.454 -0.535; H 1.351 2.310 0.139; H 1.098 1.818 -1.543; H 2.289 0.956 -0.533; C -1.179 1.649 -0.103; H -2.140 1.327 0.306; H -0.824 2.514 0.458; H -1.312 1.947 -1.147; O -0.145 -1.949 0.133; H -0.036 -2.356 0.994"}}, {"species": "MeCpH", "name": "1-methylcyclopentadiene", "formula": "C6H8", "smiles": "CC1=CC=CC1", "spin": "singlet"}], "notes_on_the_results": {"doubts": ["In PBE0-D3(BJ), PtMe3(OH) keeps 1 stray imaginary mode, of up to 68i cm⁻¹, which pushing the atoms that way didn't remove."]}, "run_times": ["search over shapes, conformers and spins, with the learned potential OrbMol-v2, 4 runs (3 to 26 atoms): 13 to 190 s each on 4 vCPUs (AMD EPYC).", "PBE0-D3(BJ) relaxations and vibrations, in the DFT code (26 atoms): 397 s on 16 vCPUs (AMD EPYC).", "single points in four functionals, with PBE0's charges and bond orders, in the DFT code, 2 runs (26 to 29 atoms): 122 to 232 s each on 16 vCPUs (AMD EPYC).", "PBE0-D3(BJ) relaxations and vibrations, in the DFT code, 2 runs (3 to 14 atoms): 7 to 38 s each on 4 vCPUs (AMD EPYC).", "single points in four functionals, with PBE0's charges and bond orders, in the DFT code, 2 runs (3 to 14 atoms): 13 to 54 s each on 4 vCPUs (AMD EPYC).", "PBE0-D3(BJ) relaxations and vibrations, in the DFT code (15 atoms): 209 s on 8 vCPUs (AMD EPYC).", "single points in four functionals, with PBE0's charges and bond orders, in the DFT code (15 atoms): 97 s on 8 vCPUs (AMD EPYC).", "PBE0 single points without and with spin–orbit coupling, in the DFT code, 2 runs (26 to 29 atoms): 18 to 22 s each on 8 vCPUs (AMD EPYC).", "CCSD(T) in a triple-zeta basis, and MP2 in a quadruple-zeta one, in the DFT code (26 atoms): 40 s on one H200.", "PBE0 single points without and with spin–orbit coupling, in the DFT code, 3 runs (3 to 15 atoms): 3 to 9 s each on 4 vCPUs (AMD EPYC).", "CCSD(T) in a triple-zeta basis, and MP2 in a quadruple-zeta one, in the DFT code (3 atoms): 3 s on 4 vCPUs (AMD EPYC).", "CCSD(T) in a triple-zeta basis, and MP2 in a quadruple-zeta one, in the DFT code, 2 runs (14 to 15 atoms): 27 to 116 s each on 16 vCPUs (AMD EPYC).", "search for the saddle point, with the learned potential OrbMol-v2 (29 atoms): 395 s on 4 vCPUs (Intel Xeon).", "PBE0-D3(BJ) saddle search and vibrations, in the DFT code (29 atoms): 160 s on 16 vCPUs (AMD EPYC).", "CCSD(T) in a triple-zeta basis, and MP2 in a quadruple-zeta one, in the DFT code (29 atoms): 68 s on one H100."]}